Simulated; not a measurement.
{"formula": "AgMnAs2O7", "space_group": "C2", "property": "infrared spectrum", "method": {"name": "r²SCAN+U (U = 1.7 eV on Mn), from the harmonic vibrations at Γ and the Born charges, with those charges from Berry phases, and with the electronic permittivity in HSE06", "program": "dft", "known_error": "In our tests of r²SCAN on 200 measured infrared and Raman lines of 41 crystals, half of the frequencies were within 1.6% and nine in ten within 7%, soft ones worst, but no intensity was compared with a measurement; none of those tests was on a magnet."}, "notes": ["In our tests HSE06's electronic permittivity was 5% below the measured one in MnO, and 7 to 25% below PBEsol+U's in four oxides.", "By symmetry, the optical modes are 14A + 16B, seen in both Raman and infrared spectra.", "Only a few kinds of bond are examined in naming a mode's motion, so it may also stretch others.", "The lines are at their harmonic, transverse frequencies. Stability away from Γ wasn't calculated. Intensities are areas, averaged over directions and for a mole of the formula as it's written. A relative one has the largest as 100. Brackets give the direction of the field that is absorbed. Only the main shares of the kinetic energy are given.", "The remaining notes are on the crystal's structure and ground state.", "In our tests on oxides, the gap in r²SCAN with a U missed measured ones by 0.5 eV on average, and was about as often too wide as too narrow.", "r²SCAN+U can choose the wrong magnetic order, or give one to a crystal that really has none."], "caution": "Some of these results are doubtful; see the notes after them.", "values": {"infrared_active_lines": 30, "strongest_line_cm-1": 697, "its_intensity_km_per_mol": 3032, "total_intensity_km_per_mol": 8848, "highest_polar_longitudinal_frequency_cm-1": 933, "lines": [{"frequency_cm-1": 58, "symmetry": "B (⊥ b)", "relative_intensity": 0, "raman_active": true, "kinetic_energy": "Ag 69%, O 15%"}, {"frequency_cm-1": 95, "symmetry": "A (∥ b)", "relative_intensity": 0, "raman_active": true, "kinetic_energy": "Ag 49%, O 32%"}, {"frequency_cm-1": 111, "symmetry": "B (⊥ b)", "relative_intensity": 0, "raman_active": true, "kinetic_energy": "O 56%, As 23%, Ag 15%"}, {"frequency_cm-1": 133, "symmetry": "B (⊥ b)", "relative_intensity": 0, "raman_active": true, "kinetic_energy": "O 49%, Ag 36%"}, {"frequency_cm-1": 138, "symmetry": "A (∥ b)", "relative_intensity": 0, "raman_active": true, "kinetic_energy": "O 64%, As 24%", "motion": "bends As₂O₇ groups"}, {"frequency_cm-1": 153, "symmetry": "B (⊥ b)", "relative_intensity": 1, "raman_active": true, "kinetic_energy": "O 63%, As 19%, Ag 18%", "motion": "turns As₂O₇ groups"}, {"frequency_cm-1": 181, "symmetry": "A (∥ b)", "relative_intensity": 3, "raman_active": true, "kinetic_energy": "O 56%, Mn 25%, As 18%", "motion": "bends As₂O₇ groups"}, {"frequency_cm-1": 205, "symmetry": "A (∥ b)", "relative_intensity": 0, "raman_active": true, "kinetic_energy": "O 55%, As 32%", "motion": "turns As₂O₇ groups"}, {"frequency_cm-1": 211, "symmetry": "B (⊥ b)", "relative_intensity": 0, "raman_active": true, "kinetic_energy": "O 44%, Mn 31%, As 23%"}, {"frequency_cm-1": 226, "symmetry": "B (⊥ b)", "relative_intensity": 25, "raman_active": true, "kinetic_energy": "Mn 45%, O 43%"}, {"frequency_cm-1": 249, "symmetry": "B (⊥ b)", "relative_intensity": 12, "raman_active": true, "kinetic_energy": "O 72%, As 20%", "motion": "bends As₂O₇ groups"}, {"frequency_cm-1": 258, "symmetry": "A (∥ b)", "relative_intensity": 4, "raman_active": true, "kinetic_energy": "O 47%, Mn 40%", "motion": "stretches Mn–O"}, {"frequency_cm-1": 292, "symmetry": "A (∥ b)", "relative_intensity": 0, "raman_active": true, "kinetic_energy": "O 65%, As 25%", "motion": "bends As₂O₇ groups"}, {"frequency_cm-1": 305, "symmetry": "B (⊥ b)", "relative_intensity": 0, "raman_active": true, "kinetic_energy": "O 90%", "motion": "bends As₂O₇ groups"}, {"frequency_cm-1": 327, "symmetry": "A (∥ b)", "relative_intensity": 0, "raman_active": true, "kinetic_energy": "O 69%, As 31%", "motion": "bends As₂O₇ groups"}, {"frequency_cm-1": 327, "symmetry": "B (⊥ b)", "relative_intensity": 0, "raman_active": true, "kinetic_energy": "O 38%, Mn 31%, As 24%"}, {"frequency_cm-1": 334, "symmetry": "B (⊥ b)", "relative_intensity": 4, "raman_active": true, "kinetic_energy": "O 58%, As 24%, Mn 18%", "motion": "bends As₂O₇ groups"}, {"frequency_cm-1": 374, "symmetry": "B (⊥ b)", "relative_intensity": 0, "raman_active": true, "kinetic_energy": "O 94%", "motion": "bends As₂O₇ groups"}, {"frequency_cm-1": 381, "symmetry": "A (∥ b)", "relative_intensity": 0, "raman_active": true, "kinetic_energy": "O 65%, As 34%", "motion": "bends As₂O₇ groups"}, {"frequency_cm-1": 392, "symmetry": "A (∥ b)", "relative_intensity": 11, "raman_active": true, "kinetic_energy": "O 91%", "motion": "bends As₂O₇ groups"}, {"frequency_cm-1": 437, "symmetry": "A (∥ b)", "relative_intensity": 3, "raman_active": true, "kinetic_energy": "O 93%", "motion": "bends As₂O₇ groups"}, {"frequency_cm-1": 514, "symmetry": "B (⊥ b)", "relative_intensity": 15, "raman_active": true, "kinetic_energy": "O 74%, Mn 18%", "motion": "bends As₂O₇ groups"}, {"frequency_cm-1": 522, "symmetry": "A (∥ b)", "relative_intensity": 5, "raman_active": true, "kinetic_energy": "O 77%, As 23%", "motion": "stretches As–O symmetrically"}, {"frequency_cm-1": 697, "symmetry": "B (⊥ b)", "relative_intensity": 100, "raman_active": true, "kinetic_energy": "O 88%", "motion": "stretches As–O"}, {"frequency_cm-1": 760, "symmetry": "B (⊥ b)", "relative_intensity": 30, "raman_active": true, "kinetic_energy": "O 85%", "motion": "stretches As–O antisymmetrically"}, {"frequency_cm-1": 774, "symmetry": "A (∥ b)", "relative_intensity": 18, "raman_active": true, "kinetic_energy": "O 86%", "motion": "stretches As–O antisymmetrically"}, {"frequency_cm-1": 847, "symmetry": "B (⊥ b)", "relative_intensity": 10, "raman_active": true, "kinetic_energy": "O 92%", "motion": "stretches As–O antisymmetrically"}, {"frequency_cm-1": 848, "symmetry": "A (∥ b)", "relative_intensity": 2, "raman_active": true, "kinetic_energy": "O 86%", "motion": "stretches As–O"}, {"frequency_cm-1": 865, "symmetry": "B (⊥ b)", "relative_intensity": 22, "raman_active": true, "kinetic_energy": "O 85%", "motion": "stretches As–O"}, {"frequency_cm-1": 876, "symmetry": "A (∥ b)", "relative_intensity": 21, "raman_active": true, "kinetic_energy": "O 87%", "motion": "stretches As–O"}]}, "structure": {"cell": {"a": 6.847, "b": 8.619, "c": 4.747, "beta": 98.81}, "sites": [["Ag", "2a", 0, 0, 0], ["Mn", "2a", 0, 0.3879, 0], ["As", "4c", 0.2195, 0.7268, 0.4156], ["O", "2b", 0, 0.8094, 0.5], ["O", "4c", 0.1262, 0.2165, 0.2759], ["O", "4c", 0.1741, 0.5605, 0.2444], ["O", "4c", 0.2203, 0.3755, 0.7938]], "relaxed_in": "r²SCAN+U (U = 1.7 eV on Mn)", "starting_structure": "a calculated one from the Open Quantum Materials Database"}, "ground_state": {"method": "r²SCAN+U", "program": "dft", "energy_above_hull_meV_per_atom": 24, "magnetic_order": "antiferromagnetic", "kind_of_order_is_decided_in_this_method": false}, "notes_on_the_results": {"notes": ["The Born charges, as means over directions and each element's atoms, are 1.16 for Ag, 3.53 for Mn, 4.23 for As and −1.88 for O. A line's dipole needn't follow from the mean Born charges, since their principal values run from 0.69 to 1.42 for Ag, from 2.67 to 4.52 for Mn, from 3.22 to 5.30 for As and from −4.30 to −0.39 for O.", "The stiffness against its softest strain is too small, or too uncertain, to tell whether the structure is mechanically stable.", "The remaining notes are on the crystal's structure and ground state.", "The magnetic order is undecided, since the lowest states are too close to rank with confidence.", "The gap depends on the order: in r²SCAN+U and on the same k-points, another state, with a net moment of 4.0 μB per formula unit, has a gap that is 0.20 eV narrower."]}, "run_times": {"this_property": ["r²SCAN+U finite-difference Γ-point phonons with their ground state (22 atoms, 144 k-points, spin-polarised): 12 min on 16 vCPUs (AMD EPYC).", "r²SCAN+U single point with Berry-phase polarisation, 34 runs (22 atoms, 6×6×6 k-mesh, spin-polarised): 17 s to 2.6 min each on 16 vCPUs, summing to 48 min.", "HSE06 single point (22 atoms, 32 k-points, spin-polarised): 6.4 min on 16 vCPUs (Intel Xeon).", "HSE06 DFPT permittivity and Born charges with their ground state (22 atoms, 32 k-points, further k-points of its own for the field's response, spin-polarised): 7.0 min on 32 vCPUs (AMD EPYC).", "Together these used 21 vCPU-hours."]}}